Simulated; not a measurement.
{"formula": "CaYCu4Si4", "space_group": "P4/mmm", "property": "surface energy and work function", "of": {"face": "(1 0 3)", "termination": "2 Cu, with 2 Si at 0.27 Å beneath it as cut"}, "method": {"name": "r²SCAN on a slab", "program": "dft", "known_error": "In our r²SCAN tests, work functions were 0.2 eV too low on average and up to 0.7 (37 faces of 16 crystals), and five elements' mean surface energies within 21% of measurement; compounds' are untested."}, "notes": ["The surface stress is rough: in our test on one face of a metal, it went from 0.8 to 1.9 N/m with the mesh and the thickness.", "The slab is bare and stoichiometric. A learned potential (PET-OMat) chose its cut and starting positions, from which r²SCAN relaxed it. A reconstruction may have been missed, and no other thickness was tried."], "structure": {"cell": {"a": 3.989, "c": 9.918}, "sites": [["Ca", "1a", 0, 0, 0], ["Y", "1d", 0.5, 0.5, 0.5], ["Cu", "4i", 0, 0.5, 0.251], ["Si", "2g", 0, 0, 0.3819], ["Si", "2h", 0.5, 0.5, 0.1196]], "relaxed_in": "r²SCAN", "starting_structure": "a calculated one, made by putting other elements into a structure from the Materials Project or the Crystallography Open Database and relaxing it with the learned potential PET-OMat", "slab": {"atoms": 50, "thickness_A": 12.7, "surface_cell": {"a": 3.99, "b": 15.54, "gamma": 90.0}}}, "values": {"surface_energy_J_per_m2": 1.32, "work_function_eV": 3.99, "tensile_surface_stress_averaged_over_directions_N_per_m": -0.5, "outer_atoms_move_out_from_slab_middle_A": {"Cu": -0.34}}, "ground_state": {"method": "r²SCAN", "program": "dft", "energy_above_hull_meV_per_atom": 0, "magnetic_order": "none"}, "notes_on_the_results": {"notes": ["The cut breaks 9.7 Ca–Cu (3.19 Å), 9.7 Y–Cu (3.17 Å), 6.5 Ca–Si (3.06 Å), 6.5 Cu–Cu (2.82 Å), 6.5 Cu–Si (2.38 Å), 6.5 Y–Si (3.05 Å) and 3.2 Si–Si (2.34 to 2.37 Å) bonds per nm², for the two new faces together."]}, "run_times": {"this_property": ["The learned potential PET-OMat, first guess at the structure, which DFT may not use (10 atoms): 10 s on 4 vCPUs (AMD EPYC).", "The learned potential PET-OMat, screening and relaxations of candidate slabs, 3 runs (at most 112 atoms): from 26 s (1 face) to 3.3 min (13 faces) on 16 vCPUs (Intel Xeon), summing to 4.4 min.", "r²SCAN relaxation in a fixed cell, 4 runs (cell with vacuum): from 28 s (40 atoms, 50 k-points, 4 steps) to 75 s (30 atoms, 40 k-points, 4 steps) on 16 vCPUs, summing to 3.1 min.", "r²SCAN single point, 8 runs: from 7 s (10 atoms, 1,372 k-points) to 1.8 min (50 atoms, 56 k-points, cell with vacuum) on 16 vCPUs, summing to 4.2 min.", "Together these used 3.1 vCPU-hours.", "These runs were for 4 cuts of its faces together."]}}